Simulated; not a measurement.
{"formula": "In5S4", "space_group": "Pa-3", "property": "effective masses", "method": {"name": "r²SCAN+rVV10 without spin–orbit coupling or phonons, as the bare bands' conductivity masses, averaged over each edge's carriers at 300 K", "program": "The DFT code and BoltzTraP2 26.3.1"}, "notes": ["The distance to the next band is the least at one k-point, among the states within 0.1 eV of the edge.", "Spin–orbit coupling on its heavy atoms can change the masses markedly.", "Spin–orbit coupling splits a degenerate valence top, and in our tests on nine cubic crystals made the holes' density-of-states mass 1.8 times lighter.", "Coordinates of k are in the reciprocal axes of the conventional cell."], "caution": "Some of these results are doubtful; see the notes after them.", "structure": {"cell": {"a": 12.439}, "sites": [["In", "8c", 0.0789, 0.0789, 0.0789], ["In", "8c", 0.2199, 0.2199, 0.2199], ["In", "24d", 0.0334, 0.5792, 0.728], ["S", "8c", 0.4224, 0.4224, 0.4224], ["S", "24d", 0.0854, 0.7284, 0.169]], "relaxed_in": "r²SCAN+rVV10", "starting_structure": "a calculated one from the Materials Project"}, "values": {"electron_mass_mₑ": 5.8, "electron_density_of_states_mass_mₑ": 9.8, "effective_density_of_conduction_states_at_300_K_per_cm3": 7.7e+20, "conduction_bottom_at": "near k = (0.28, 0.28, 0.28)", "distance_to_the_next_conduction_band_eV": 0.0, "hole_mass_mₑ": 2.9, "hole_density_of_states_mass_mₑ": 5.3, "effective_density_of_valence_states_at_300_K_per_cm3": 3.1e+20, "valence_top_at": "Γ", "distance_to_the_next_valence_band_eV": 0.0}, "ground_state": {"method": "r²SCAN+rVV10", "program": "dft", "energy_above_hull_meV_per_atom": 94, "magnetic_order": "none"}, "notes_on_the_results": {"notes": ["Three bands meet at the valence top, to within 5 meV.", "The remaining notes are on the crystal's structure and ground state.", "The crystal's relaxation moved far from the starting structure.", "In r²SCAN+rVV10, a gap as narrow as this crystal's is often half the real one, or less."], "on_the_method": {"known_error": "We have no test on bands as narrow as its electrons', whose masses depend strongly on the functional, and whose real carriers often hop as small polarons, while in our tests the holes' masses of nine semiconductors were 13% off HSE06's."}}, "run_times": {"this_property": ["r²SCAN+rVV10 single point with band energies, 7 runs (72 atoms, 3×3×3 k-mesh): from 17 s (bands at 2 k-points) to 13 min (bands at 320 k-points) on 16 vCPUs, summing to 24 min.", "BoltzTraP2, band interpolation and Boltzmann transport (72 atoms, 20 bands, 139 irreducible k-points): 4 s on 4 vCPUs (Intel Xeon).", "Together these used 6.3 vCPU-hours."]}}